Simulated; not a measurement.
{"formula": "SrLaAsSe", "space_group": "R3m", "property": "point defect", "of": {"defect": "As on Se's site"}, "method": {"name": "HSE06 supercell at one k-point, with the atoms held where r²SCAN+rVV10 left them after a search in PBEsol, and corrected for its size", "program": "VASP 6.6.1, with our DFT code for the band gap and the permittivities, and pydefect 0.10.1 for the correction"}, "notes": ["Charges from +1 to −1 were calculated, in a supercell of 48 atoms whose images lie 11.7 Å apart. There, at one mean-value k-point, away from Γ, VASP relaxed eight defect structures with PBEsol, and then, with r²SCAN+rVV10, the best at each charge that the defect held. A relaxation stops, often at its first step in the second functional, once it is predicted to gain under 4 meV more in the first or 8 meV in the second, and that gain is counted. One that runs out of steps may have up to 50 meV left. The size correction (after Kumagai and Oba) uses a static permittivity of 14.8 to 19.6 by axis.", "Only the nearest neighbours are listed, so longer bonds may be left out.", "A shallow level's depth isn't the hybrid's own, since the model takes its mass and permittivity from the study in r²SCAN.", "The remaining notes are on the crystal's structure and ground state.", "The gap in r²SCAN+rVV10 is typically 20 to 30% too narrow, by our tests."], "caution": "Some of these results are doubtful; see the notes after them.", "structure": {"cell": {"a": 4.402, "c": 21.583}, "sites": [["Sr", "3a", 0, 0, 0], ["La", "3a", 0, 0, 0.4933], ["As", "3a", 0, 0, 0.753], ["Se", "3a", 0, 0, 0.2456]], "relaxed_in": "r²SCAN+rVV10", "starting_structure": "a calculated one from the Alexandria database"}, "values": {"host_band_gap_eV": 1.36, "stable_charges": [0, -1], "transition_levels": [{"charges": "0/-1", "above_valence_band_eV": 0.03, "below_conduction_band_eV": 1.33, "kind": "shallow acceptor"}]}, "ground_state": {"method": "r²SCAN+rVV10", "program": "our DFT code", "energy_above_hull_meV_per_atom": 65, "magnetic_order": "none"}, "notes_on_the_results": {"notes": ["VASP then ran HSE06 on two of the defect's structures and on the perfect cell, with the atoms held. Those are the states that were stable in r²SCAN or might become so, and the hybrid hasn't tested any other charge. The valence-band top is the perfect cell's highest level, moved by r²SCAN's step from its k-point to the true top, and the gap of 1.4 eV is HSE06's by our DFT code.", "As the Fermi level rises through the gap, the defect's charge goes from 0 to −1. (0/−1) is shallow: no deeper state of its hole was found, and a hydrogen-like model with a calculated band mass of 0.79 free-electron masses binds it by roughly 0.034 eV. No positive state was found to be stable in the gap.", "Counting from the valence-band top, the study from r²SCAN+rVV10's energies, in the same gap, has (0/−1) shallow, about 0.034 eV from the valence-band top by a hydrogen-like model.", "At a charge of −1, it has 3 La at 3.05 Å and 3 Sr at 3.16 Å, where Se had 3 La at 3.14 Å and 3 Sr at 3.17 Å.", "In HSE06 some of the charge is in a band at a charge of 0, so that state is left out.", "Much of the conduction-band bottom lies on La, whose 4f levels r²SCAN+rVV10 misplaces, so the defect's levels are less sure than usual.", "These further numbers aren't settled. A state at a charge of 0 isn't counted, since some of the charge is in a band. If it is counted, then by HSE06's own states, at 0 and −1, (0/−1) lies 0.20 eV above the valence-band top. The energy of so spread a hole depends on the cell. At its one k-point, the perfect crystal's highest filled level lies 0.14 eV below the valence-band top, and the hole gains up to 0.09 eV by exchange with itself."], "on_the_method": {"known_error": "This sort of defect wasn't checked systematically, but donors' levels deeper than 0.1 eV were 0.3 eV from measured ones on average, and anion vacancies' 0.5 eV."}}, "run_times": {"this_property": ["Our DFT code, r²SCAN single point, 2 runs (4 atoms): 5 s (108 k-points) and 9 s (338 k-points) on 4 vCPUs (AMD EPYC).", "Our DFT code, r²SCAN single point with band energies, 3 runs (4 atoms): from 5 s (108 k-points, bands at 8 k-points) to 11 s (108 k-points, bands at 69 k-points) on 4 vCPUs (AMD EPYC), summing to 24 s.", "Our DFT code, HSE06 single point (4 atoms, 108 k-points): 16 s on 16 vCPUs (AMD EPYC).", "Our DFT code, r²SCAN DFPT Γ-point phonons, permittivity and Born charges with their ground state (4 atoms, 196 k-points, further k-points of its own for the field's response): 23 s on 16 vCPUs (AMD EPYC).", "pydefect, finite-size charge corrections, 9 runs: 2 to 3 s each on 4 vCPUs, summing to 25 s.", "Its runs, timed or not, include those on the perfect crystal, and the semilocal search for the defect's structures."]}}